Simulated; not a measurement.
{"formula": "Mg2SnN", "space_group": "R-3m", "property": "Bader charges", "method": {"name": "r²SCAN, with Bader's analysis of the density", "program": "our DFT code", "known_error": "In our tests on over 100 crystals, our DFT code's and VASP's mean charges of an element differed by 0.01 e in the median, and by about 0.3 e at most, in perchlorates, where our DFT code's match a calculation with all the electrons."}, "notes": ["A Bader charge is not an oxidation state: in a salt it's usually smaller, and in an alloy it also counts how the atoms share the space.", "Our own script averages the atoms' charges, and gives any maximum of the density on a bond between two like atoms of a non-metal or metalloid to those atoms.", "Electrons between the atoms, as in an electride, count as an atom's unless the density has a maximum there.", "The values leave out spin–orbit coupling."], "values": {"mean_charges_e": {"Mg": 1.66, "Sn": -0.81, "N": -2.5}, "mean_basin_volumes_Å3": {"Mg": 5.7, "Sn": 35.0, "N": 20.9}}, "structure": {"cell": {"a": 3.229, "c": 22.382}, "sites": [["Mg", "6c", 0, 0, 0.2121], ["Sn", "3a", 0, 0, 0], ["N", "3b", 0, 0, 0.5]], "relaxed_in": "r²SCAN", "starting_structure": "a calculated one from the Alexandria database"}, "ground_state": {"method": "r²SCAN", "program": "our DFT code", "energy_above_hull_meV_per_atom": 57, "magnetic_order": "none"}, "run_times": {"this_property": ["Our DFT code, r²SCAN single point with Bader charges (4 atoms, 3,267 k-points): 21 s on 4 vCPUs (Intel Xeon)."]}}